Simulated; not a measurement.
{"material": "amorphous Al₀.₉Hf₀.₁O₁.₅₅ on Si₃Ge", "family": "amorphous insulators on silicon, germanium and other cubic channels", "design": {"channel": "Si3Ge", "host": "Al", "guest": "Hf", "share": 0.1, "nitrogen": 0}, "what": "one periodic stack of amorphous Al₀.₉Hf₀.₁O₁.₅₅ and Si₃Ge(001), with two interfaces", "formula": "Al48Hf5Ge24O98Si64", "method": "A stack is periodic, with two abrupt interfaces on Si₃Ge(001), and has no native oxide, interlayer, hydrogen or fixed charge. The insulator has just enough extra anions to take the electrons of the faces' cut bonds. The channel is an unstrained, ordered cell of eight atoms, and not a random alloy. The insulator was melted and quenched between the faces by the learned potential PET-MAD, with every mass set to 25 u, under restraints that keep the channel whole, its back bonds free of anions, the anions apart and the film unpolarised. Then r²SCAN relaxed it for up to about eight steps at one k-point, with the channel's inner planes held, and lined up the two sides by the potentials at their atoms. The insulator's edges are medians over 6 cells of the glass alone, which PET-MAD quenched and r²SCAN relaxed. They are from PBE0 with 1/ε∞ of exact exchange, in one snapshot of PET-MAD's zero-point and 300 K vibrations. The channel's edges are HSE06's at r²SCAN's lattice, with the valence edge raised as spin–orbit coupling raises r²SCAN's. The code is our DFT code, but for the channel's lattice and spin–orbit shift and the glass's ε∞, which are VASP's.", "check_against_measurements": {"summary": "This method failed its check, against internal photoemission from one group on 12 channels and photoemission from seven groups on silicon. Between channels, a change in the insulator's conduction edge over the channel's valence edge was 0.68 eV off (root mean square), where 0.5 was allowed and predicting no change gives 0.70. A change of insulator was 0.69 eV off for electrons, against 0.64, and 0.87 for holes, against 0.92. Without silica, both were about twice as far off as predicting no change. Against internal photoemission, the conduction edges of insulators other than silica lay 0.5 eV too low on silicon, on average, and 0.5 eV too high on germanium. Barriers for holes were 0.7 eV too high on average, and Al₂O₃'s and HfO₂'s on silicon 0.9 to 2.3 eV too high. Nine of the alloy channels weren't compared, SiGe among them. The channel's gap, which the barrier for electrons subtracts, is unchecked, as are the density, the permittivity and the bonds.", "properties": {}}, "caveats": ["The potential feels no long-range field, and it sets where the ions near the interface end up, and so the interface's dipole. Melting eight pairs again in r²SCAN moved their mean barriers by up to 0.7 eV, and the standard errors leave that out.", "A stack has a gap if r²SCAN gives it over 0.3 eV at its one k-point. The others are averaged in, and the mean is unsound if they are the majority.", "By our own rule, a cell is partly crystallised if its cations' strongest Bragg peak is over half a perfect crystal's. Glassy ones have 0.15 to 0.4 of it, and some lie between.", "The hybrid's gaps of these glasses can miss those of real films by about 2 eV either way. Silica's is 9.9 eV against a measured 8.9 (Afanas'ev and Stesmans, 2000)."], "against_photoemission": "This very pair wasn't compared. In the check's Al₂O₃ on Si, the insulator's conduction edge over the channel's valence edge is 1.37 eV below the median of 4 series of measurements (whose values span 0.6 eV), and the barrier for holes is 1.87 eV above the median of 6 series of measurements (whose values span 1.0 eV). This design may miss by another amount.", "this_stack": {"electron_barrier_ev": null, "hole_barrier_ev": null, "r2scan_gap_at_one_k_point_ev": 0.552}, "mean_of_all_stacks": {"electron_barrier_ev": null, "hole_barrier_ev": null, "percent_with_a_gap": 100.0}, "partly_crystallised": false, "strongest_bragg_peak_of_the_cations": 0.184, "mean_atom_of_the_channel_faces": {"bonds_to_insulator_anions": 1.938, "bonds_to_insulator_cations": 0.0, "bonds_along_the_face": 0.0, "share_with_under_four_bonds": 0.062}, "largest_force_left_ev_angstrom": 0.118, "quench_ps": 13.8, "structure_from_learned_potential": {"lattice_angstrom": [[10.99, 0.0, 0.0], [0.0, 10.99, 0.0], [0.0, 0.0, 31.081]], "sites_fractional": [["Si", 0.0204, 0.031, 0.4408], ["Si", 0.2363, 0.2217, 0.4407], ["Si", 0.9769, 0.4749, 0.45], ["Si", 0.2856, 0.779, 0.4489], ["Si", 0.4844, 0.9906, 0.4388], ["Si", 0.7741, 0.2668, 0.4417], ["Si", 0.5197, 0.5313, 0.4445], ["Si", 0.7496, 0.7082, 0.4495], ["Ge", 0.1261, 0.376, 0.403], ["Si", 0.3759, 0.1242, 0.3942], ["Ge", 0.1245, 0.8694, 0.4038], ["Si", 0.3823, 0.6374, 0.4002], ["Ge", 0.6204, 0.3749, 0.4016], ["Si", 0.8817, 0.1328, 0.3958], ["Ge", 0.638, 0.8681, 0.4048], ["Si", 0.882, 0.6164, 0.4001], ["Si", 0.0048, 0.2568, 0.3532], ["Ge", 0.2462, 0.9949, 0.3535], ["Si", 0.0005, 0.748, 0.3562], ["Ge", 0.2533, 0.5048, 0.3568], ["Si", 0.5008, 0.2525, 0.3537], ["Ge", 0.7523, 0.9996, 0.3554], ["Si", 0.5067, 0.7554, 0.3548], ["Ge", 0.7501, 0.4986, 0.3545], ["Si", 0.1236, 0.1264, 0.3094], ["Si", 0.3764, 0.3736, 0.3094], ["Si", 0.1236, 0.6264, 0.3094], ["Si", 0.3764, 0.8736, 0.3094], ["Si", 0.6236, 0.1264, 0.3094], ["Si", 0.8764, 0.3736, 0.3094], ["Si", 0.6236, 0.6264, 0.3094], ["Si", 0.8764, 0.8736, 0.3094], ["Si", 0.9986, 0.0014, 0.2662], ["Si", 0.2514, 0.2486, 0.2662], ["Si", 0.9986, 0.5014, 0.2662], ["Si", 0.2514, 0.7486, 0.2662], ["Si", 0.4986, 0.0014, 0.2662], ["Si", 0.7514, 0.2486, 0.2662], ["Si", 0.4986, 0.5014, 0.2662], ["Si", 0.7514, 0.7486, 0.2662], ["Ge", 0.1236, 0.3736, 0.222], ["Si", 0.3764, 0.1264, 0.222], ["Ge", 0.1236, 0.8736, 0.222], ["Si", 0.3764, 0.6264, 0.222], ["Ge", 0.6236, 0.3736, 0.222], ["Si", 0.8764, 0.1264, 0.222], ["Ge", 0.6236, 0.8736, 0.222], ["Si", 0.8764, 0.6264, 0.222], ["Si", 0.9986, 0.2486, 0.1768], ["Ge", 0.2514, 0.0014, 0.1768], ["Si", 0.9986, 0.7486, 0.1768], ["Ge", 0.2514, 0.5014, 0.1768], ["Si", 0.4986, 0.2486, 0.1768], ["Ge", 0.7514, 0.0014, 0.1768], ["Si", 0.4986, 0.7486, 0.1768], ["Ge", 0.7514, 0.5014, 0.1768], ["Si", 0.1236, 0.1264, 0.1326], ["Si", 0.3764, 0.3736, 0.1326], ["Si", 0.1236, 0.6264, 0.1326], ["Si", 0.3764, 0.8736, 0.1326], ["Si", 0.6236, 0.1264, 0.1326], ["Si", 0.8764, 0.3736, 0.1326], ["Si", 0.6236, 0.6264, 0.1326], ["Si", 0.8764, 0.8736, 0.1326], ["Si", 0.007, 0.9983, 0.0895], ["Si", 0.2495, 0.2514, 0.0887], ["Si", 0.9979, 0.5031, 0.0884], ["Si", 0.2522, 0.7518, 0.0867], ["Si", 0.4956, 0.005, 0.088], ["Si", 0.7514, 0.2506, 0.0887], ["Si", 0.4976, 0.5061, 0.0872], ["Si", 0.751, 0.749, 0.0903], ["Ge", 0.1243, 0.3799, 0.0444], ["Si", 0.3765, 0.1343, 0.0429], ["Ge", 0.1249, 0.8724, 0.0402], ["Si", 0.3855, 0.6426, 0.0406], ["Ge", 0.6207, 0.3706, 0.0431], ["Si", 0.896, 0.1391, 0.0491], ["Ge", 0.6252, 0.875, 0.0474], ["Si", 0.8799, 0.6341, 0.0447], ["Si", 0.025, 0.2407, 0.9972], ["Ge", 0.2356, 0.0244, 0.9949], ["Si", 0.9735, 0.7742, 0.9959], ["Ge", 0.2616, 0.5017, 0.9995], ["Si", 0.4697, 0.281, 0.9967], ["Ge", 0.7779, 0.9958, 0.0118], ["Si", 0.5403, 0.7417, 0.9949], ["Ge", 0.7437, 0.5129, 0.9995], ["O", 0.619, 0.1148, 0.5663], ["O", 0.5117, 0.2285, 0.9522], ["O", 0.8564, 0.1027, 0.8237], ["Al", 0.545, 0.8602, 0.6643], ["Al", 0.9993, 0.0659, 0.8567], ["O", 0.1892, 0.5249, 0.7314], ["Al", 0.1894, 0.0925, 0.7614], ["O", 0.8546, 0.3554, 0.8616], ["O", 0.2724, 0.8917, 0.5805], ["O", 0.902, 0.2308, 0.6444], ["Al", 0.849, 0.5196, 0.8741], ["Al", 0.4043, 0.3416, 0.8412], ["Al", 0.8039, 0.548, 0.7197], ["O", 0.8927, 0.1388, 0.5638], ["Hf", 0.6361, 0.9308, 0.5786], ["O", 0.0453, 0.3574, 0.7835], ["Al", 0.4906, 0.7516, 0.8316], ["O", 0.4475, 0.377, 0.7857], ["O", 0.6883, 0.1787, 0.8876], ["O", 0.878, 0.8835, 0.9871], ["O", 0.1739, 0.3025, 0.64], ["O", 0.5864, 0.3613, 0.6942], ["O", 0.2967, 0.9816, 0.7611], ["O", 0.4165, 0.7567, 0.6483], ["Al", 0.5889, 0.8909, 0.9068], ["O", 0.3429, 0.6584, 0.7993], ["O", 0.5138, 0.2884, 0.5347], ["O", 0.1496, 0.9821, 0.8551], ["O", 0.9394, 0.4011, 0.589], ["O", 0.0067, 0.5099, 0.4995], ["O", 0.2522, 0.2295, 0.7844], ["O", 0.5482, 0.8465, 0.7819], ["O", 0.452, 0.312, 0.6245], ["O", 0.2879, 0.13, 0.6068], ["O", 0.0251, 0.3684, 0.7052], ["O", 0.7277, 0.0891, 0.9704], ["Al", 0.884, 0.7725, 0.5413], ["O", 0.371, 0.3862, 0.9878], ["Al", 0.9107, 0.0672, 0.6461], ["O", 0.628, 0.625, 0.9904], ["O", 0.1226, 0.1381, 0.9827], ["O", 0.5225, 0.3805, 0.8751], ["Hf", 0.3294, 0.009, 0.8819], ["O", 0.6278, 0.7764, 0.6188], ["O", 0.7114, 0.548, 0.8986], ["O", 0.7372, 0.4266, 0.7508], ["O", 0.2624, 0.4322, 0.842], ["Al", 0.1762, 0.1254, 0.6544], ["Al", 0.5989, 0.1648, 0.5111], ["O", 0.5862, 0.5955, 0.8178], ["Al", 0.2668, 0.7021, 0.6575], ["O", 0.6835, 0.643, 0.7357], ["O", 0.8711, 0.3721, 0.4552], ["O", 0.3285, 0.3506, 0.7012], ["O", 0.3886, 0.1923, 0.8637], ["Al", 0.9979, 0.6617, 0.6305], ["Al", 0.0929, 0.6065, 0.9198], ["O", 0.7942, 0.9677, 0.6272], ["Al", 0.7685, 0.2307, 0.8428], ["O", 0.7002, 0.3237, 0.6047], ["Hf", 0.8621, 0.0208, 0.7636], ["O", 0.1381, 0.155, 0.71], ["Al", 0.6742, 0.7963, 0.751], ["Al", 0.3875, 0.3656, 0.5127], ["O", 0.2981, 0.2685, 0.4846], ["O", 0.9251, 0.1306, 0.9031], ["Al", 0.2912, 0.6019, 0.8508], ["Al", 0.8187, 0.8619, 0.6702], ["O", 0.264, 0.7492, 0.7123], ["O", 0.8324, 0.7193, 0.4924], ["O", 0.0141, 0.7125, 0.9513], ["Al", 0.0459, 0.4805, 0.7479], ["Hf", 0.5744, 0.5077, 0.7649], ["Al", 0.3092, 0.6253, 0.7462], ["Al", 0.8517, 0.2666, 0.5895], ["O", 0.6608, 0.2639, 0.8038], ["O", 0.7841, 0.9029, 0.5426], ["O", 0.5242, 0.0599, 0.4821], ["O", 0.1321, 0.1225, 0.4548], ["O", 0.9434, 0.8903, 0.8568], ["Al", 0.6723, 0.4228, 0.6491], ["O", 0.0713, 0.7687, 0.7949], ["O", 0.062, 0.0311, 0.6278], ["Al", 0.5705, 0.5351, 0.8745], ["Al", 0.3582, 0.7916, 0.5432], ["O", 0.0378, 0.0949, 0.7772], ["O", 0.5547, 0.5295, 0.6375], ["O", 0.6299, 0.7958, 0.8615], ["Al", 0.2779, 0.5394, 0.5833], ["Al", 0.9733, 0.3008, 0.8995], ["O", 0.1335, 0.5779, 0.5743], ["O", 0.381, 0.8925, 0.4534], ["Al", 0.511, 0.6681, 0.6128], ["O", 0.0829, 0.2331, 0.8616], ["O", 0.9715, 0.3117, 0.9564], ["Al", 0.9109, 0.0065, 0.5365], ["O", 0.3931, 0.648, 0.5731], ["Al", 0.9983, 0.5214, 0.5546], ["O", 0.6325, 0.6193, 0.4608], ["Al", 0.7809, 0.0779, 0.9188], ["Al", 0.5621, 0.255, 0.5879], ["Al", 0.9568, 0.3927, 0.6503], ["O", 0.1308, 0.7614, 0.6331], ["O", 0.3869, 0.863, 0.8537], ["O", 0.2653, 0.9802, 0.6658], ["O", 0.2957, 0.5354, 0.6454], ["O", 0.7509, 0.9229, 0.907], ["Al", 0.5181, 0.999, 0.755], ["O", 0.4443, 0.49, 0.4869], ["Hf", 0.6721, 0.2404, 0.7439], ["Al", 0.9258, 0.7143, 0.7916], ["O", 0.4346, 0.6257, 0.8749], ["Al", 0.1164, 0.895, 0.599], ["O", 0.6792, 0.0451, 0.7549], ["O", 0.279, 0.9869, 0.9419], ["O", 0.9947, 0.4945, 0.8978], ["O", 0.9035, 0.9834, 0.6981], ["Al", 0.5304, 0.1967, 0.8984], ["O", 0.7302, 0.2123, 0.4876], ["O", 0.4851, 0.1599, 0.7447], ["O", 0.8143, 0.4712, 0.6685], ["O", 0.6791, 0.8512, 0.6975], ["O", 0.892, 0.7241, 0.6664], ["O", 0.0547, 0.5249, 0.6542], ["O", 0.8199, 0.8321, 0.774], ["O", 0.0046, 0.8808, 0.5589], ["O", 0.2129, 0.5447, 0.9482], ["Al", 0.1561, 0.3177, 0.8224], ["O", 0.9307, 0.589, 0.7527], ["O", 0.3058, 0.3936, 0.5627], ["O", 0.8602, 0.6666, 0.8425], ["O", 0.1624, 0.6872, 0.8733], ["Al", 0.1863, 0.4307, 0.679], ["O", 0.441, 0.5569, 0.721], ["O", 0.467, 0.9208, 0.7089], ["Al", 0.4457, 0.4407, 0.674], ["Al", 0.0117, 0.2364, 0.7409], ["O", 0.5101, 0.0281, 0.9001], ["O", 0.5266, 0.8135, 0.9507], ["Al", 0.7968, 0.8152, 0.8661], ["O", 0.2708, 0.7443, 0.4997], ["O", 0.8541, 0.1998, 0.7374], ["Al", 0.3106, 0.904, 0.7132], ["Al", 0.0956, 0.8263, 0.8464], ["O", 0.5095, 0.9832, 0.6279], ["O", 0.9164, 0.6522, 0.5779], ["Al", 0.3549, 0.9883, 0.6169], ["Al", 0.3745, 0.2764, 0.7493], ["O", 0.5006, 0.8584, 0.5474], ["Al", 0.3025, 0.2864, 0.6054], ["O", 0.9493, 0.9957, 0.4838]]}, "structure_after_r2scan": {"lattice_angstrom": [[10.99, 0.0, 0.0], [0.0, 10.99, 0.0], [0.0, 0.0, 31.081]], "sites_fractional": [["Si", 0.0159, 0.0328, 0.4411], ["Si", 0.2338, 0.2202, 0.4384], ["Si", 0.971, 0.4708, 0.4467], ["Si", 0.2788, 0.7767, 0.4461], ["Si", 0.4784, 0.987, 0.4375], ["Si", 0.7671, 0.2638, 0.4414], ["Si", 0.5143, 0.53, 0.4435], ["Si", 0.7427, 0.7078, 0.4452], ["Ge", 0.1233, 0.3742, 0.402], ["Si", 0.3733, 0.1219, 0.3933], ["Ge", 0.1159, 0.868, 0.4044], ["Si", 0.3784, 0.6357, 0.3993], ["Ge", 0.6137, 0.3713, 0.402], ["Si", 0.8773, 0.1316, 0.3962], ["Ge", 0.634, 0.8683, 0.4042], ["Si", 0.8779, 0.614, 0.3986], ["Si", 0.0016, 0.2543, 0.3529], ["Ge", 0.2425, 0.992, 0.3533], ["Si", 0.9976, 0.7459, 0.3552], ["Ge", 0.2514, 0.5031, 0.3558], ["Si", 0.498, 0.2496, 0.3529], ["Ge", 0.7508, 0.9988, 0.3548], ["Si", 0.5046, 0.7536, 0.3543], ["Ge", 0.7464, 0.4945, 0.354], ["Si", 0.1236, 0.1264, 0.3094], ["Si", 0.3764, 0.3736, 0.3094], ["Si", 0.1236, 0.6264, 0.3094], ["Si", 0.3764, 0.8736, 0.3094], ["Si", 0.6236, 0.1264, 0.3094], ["Si", 0.8764, 0.3736, 0.3094], ["Si", 0.6236, 0.6264, 0.3094], ["Si", 0.8764, 0.8736, 0.3094], ["Si", 0.9986, 0.0014, 0.2662], ["Si", 0.2514, 0.2486, 0.2662], ["Si", 0.9986, 0.5014, 0.2662], ["Si", 0.2514, 0.7486, 0.2662], ["Si", 0.4986, 0.0014, 0.2662], ["Si", 0.7514, 0.2486, 0.2662], ["Si", 0.4986, 0.5014, 0.2662], ["Si", 0.7514, 0.7486, 0.2662], ["Ge", 0.1236, 0.3736, 0.222], ["Si", 0.3764, 0.1264, 0.222], ["Ge", 0.1236, 0.8736, 0.222], ["Si", 0.3764, 0.6264, 0.222], ["Ge", 0.6236, 0.3736, 0.222], ["Si", 0.8764, 0.1264, 0.222], ["Ge", 0.6236, 0.8736, 0.222], ["Si", 0.8764, 0.6264, 0.222], ["Si", 0.9986, 0.2486, 0.1768], ["Ge", 0.2514, 0.0014, 0.1768], ["Si", 0.9986, 0.7486, 0.1768], ["Ge", 0.2514, 0.5014, 0.1768], ["Si", 0.4986, 0.2486, 0.1768], ["Ge", 0.7514, 0.0014, 0.1768], ["Si", 0.4986, 0.7486, 0.1768], ["Ge", 0.7514, 0.5014, 0.1768], ["Si", 0.1236, 0.1264, 0.1326], ["Si", 0.3764, 0.3736, 0.1326], ["Si", 0.1236, 0.6264, 0.1326], ["Si", 0.3764, 0.8736, 0.1326], ["Si", 0.6236, 0.1264, 0.1326], ["Si", 0.8764, 0.3736, 0.1326], ["Si", 0.6236, 0.6264, 0.1326], ["Si", 0.8764, 0.8736, 0.1326], ["Si", 0.0068, 0.9972, 0.0894], ["Si", 0.2481, 0.2502, 0.0884], ["Si", 0.0001, 0.5004, 0.089], ["Si", 0.2515, 0.7509, 0.0865], ["Si", 0.495, 0.0035, 0.088], ["Si", 0.7527, 0.2476, 0.0892], ["Si", 0.4973, 0.5039, 0.0869], ["Si", 0.7484, 0.7503, 0.0911], ["Ge", 0.1196, 0.3745, 0.0431], ["Si", 0.3702, 0.1278, 0.0422], ["Ge", 0.1211, 0.8683, 0.0393], ["Si", 0.3786, 0.6353, 0.0402], ["Ge", 0.6128, 0.354, 0.0425], ["Si", 0.892, 0.133, 0.0486], ["Ge", 0.6202, 0.8705, 0.0468], ["Si", 0.8826, 0.6348, 0.0467], ["Si", 0.018, 0.2333, 0.9972], ["Ge", 0.2282, 0.0203, 0.9944], ["Si", 0.9679, 0.7706, 0.9953], ["Ge", 0.2573, 0.4942, 0.9986], ["Si", 0.4574, 0.2709, 0.9952], ["Ge", 0.7744, 0.9888, 0.0129], ["Si", 0.5299, 0.7352, 0.9966], ["Ge", 0.7203, 0.5247, 0.0168], ["O", 0.6033, 0.1081, 0.5653], ["O", 0.4961, 0.2137, 0.9509], ["O", 0.8438, 0.0812, 0.8231], ["Al", 0.5324, 0.8486, 0.662], ["Al", 0.9804, 0.0426, 0.8576], ["O", 0.1667, 0.5159, 0.7296], ["Al", 0.1718, 0.078, 0.7601], ["O", 0.8395, 0.3366, 0.8621], ["O", 0.2576, 0.886, 0.5778], ["O", 0.8825, 0.2252, 0.6444], ["Al", 0.8332, 0.5021, 0.8739], ["Al", 0.3896, 0.3237, 0.8402], ["Al", 0.7774, 0.5214, 0.7245], ["O", 0.8755, 0.1192, 0.5715], ["Hf", 0.6206, 0.9218, 0.576], ["O", 0.0307, 0.341, 0.7827], ["Al", 0.4768, 0.7377, 0.8318], ["O", 0.4335, 0.3585, 0.7843], ["O", 0.6745, 0.1592, 0.8885], ["O", 0.8734, 0.88, 0.9853], ["O", 0.1573, 0.2909, 0.6385], ["O", 0.5635, 0.3549, 0.6943], ["O", 0.2824, 0.9699, 0.7586], ["O", 0.4033, 0.7449, 0.6476], ["Al", 0.5737, 0.876, 0.9081], ["O", 0.3249, 0.6375, 0.7987], ["O", 0.5021, 0.2846, 0.5343], ["O", 0.1317, 0.9647, 0.8533], ["O", 0.9166, 0.3924, 0.5869], ["O", 0.004, 0.5036, 0.4965], ["O", 0.2352, 0.2136, 0.784], ["O", 0.5324, 0.8303, 0.7805], ["O", 0.432, 0.302, 0.6235], ["O", 0.2718, 0.1215, 0.6038], ["O", 0.0056, 0.3556, 0.7047], ["O", 0.7137, 0.078, 0.9717], ["Al", 0.8709, 0.7643, 0.5384], ["O", 0.3712, 0.3852, 0.9845], ["Al", 0.8909, 0.0606, 0.6388], ["O", 0.6258, 0.6231, 0.9873], ["O", 0.1186, 0.1356, 0.9809], ["O", 0.5073, 0.3653, 0.8735], ["Hf", 0.3142, 0.994, 0.8807], ["O", 0.6102, 0.7654, 0.615], ["O", 0.695, 0.5325, 0.8971], ["O", 0.7037, 0.4096, 0.7559], ["O", 0.2482, 0.4149, 0.841], ["Al", 0.1606, 0.116, 0.653], ["Al", 0.5887, 0.1628, 0.5102], ["O", 0.5655, 0.585, 0.8179], ["Al", 0.2551, 0.6904, 0.657], ["O", 0.6625, 0.627, 0.7352], ["O", 0.864, 0.3697, 0.4538], ["O", 0.3079, 0.34, 0.7008], ["O", 0.3753, 0.1745, 0.8619], ["Al", 0.9933, 0.6471, 0.6238], ["Al", 0.0785, 0.5932, 0.9203], ["O", 0.7693, 0.959, 0.6252], ["Al", 0.7563, 0.208, 0.8438], ["O", 0.6805, 0.315, 0.6057], ["Hf", 0.844, 0.0068, 0.7601], ["O", 0.1242, 0.1447, 0.7087], ["Al", 0.6584, 0.7826, 0.7485], ["Al", 0.3795, 0.3665, 0.5119], ["O", 0.2954, 0.2703, 0.4818], ["O", 0.909, 0.1127, 0.9031], ["Al", 0.2757, 0.5854, 0.851], ["Al", 0.8065, 0.8528, 0.6667], ["O", 0.2469, 0.7409, 0.711], ["O", 0.8275, 0.7215, 0.4877], ["O", 0.0038, 0.7042, 0.9509], ["Al", 0.0275, 0.4658, 0.7479], ["Hf", 0.5434, 0.5016, 0.7646], ["Al", 0.284, 0.6167, 0.7457], ["Al", 0.8307, 0.2587, 0.5899], ["O", 0.643, 0.2316, 0.8063], ["O", 0.7705, 0.8949, 0.5402], ["O", 0.5189, 0.0557, 0.4809], ["O", 0.1312, 0.1208, 0.4535], ["O", 0.9276, 0.8699, 0.858], ["Al", 0.6507, 0.4141, 0.65], ["O", 0.0537, 0.7471, 0.7949], ["O", 0.0473, 0.0206, 0.6265], ["Al", 0.5531, 0.5201, 0.8746], ["Al", 0.3424, 0.785, 0.5409], ["O", 0.0188, 0.0778, 0.7731], ["O", 0.5342, 0.5195, 0.6363], ["O", 0.6137, 0.7825, 0.8621], ["Al", 0.2566, 0.5324, 0.5827], ["Al", 0.9593, 0.2826, 0.8997], ["O", 0.1079, 0.5651, 0.5763], ["O", 0.3736, 0.8902, 0.4519], ["Al", 0.4933, 0.6577, 0.6109], ["O", 0.0677, 0.2171, 0.8615], ["O", 0.9596, 0.2995, 0.9559], ["Al", 0.8978, 0.998, 0.5371], ["O", 0.3709, 0.6417, 0.5723], ["Al", 0.9778, 0.5091, 0.5509], ["O", 0.6282, 0.6179, 0.4587], ["Al", 0.766, 0.0609, 0.9207], ["Al", 0.5439, 0.2467, 0.5875], ["Al", 0.9333, 0.3848, 0.651], ["O", 0.1262, 0.7485, 0.6296], ["O", 0.3692, 0.8477, 0.8517], ["O", 0.2531, 0.9728, 0.6636], ["O", 0.2773, 0.524, 0.6443], ["O", 0.7355, 0.9063, 0.9082], ["Al", 0.4992, 0.9831, 0.7544], ["O", 0.4416, 0.4902, 0.4868], ["Hf", 0.648, 0.2249, 0.7464], ["Al", 0.9063, 0.6985, 0.7913], ["O", 0.4177, 0.6109, 0.8753], ["Al", 0.1034, 0.8852, 0.5984], ["O", 0.6604, 0.0279, 0.7525], ["O", 0.2637, 0.9781, 0.9405], ["O", 0.9795, 0.4836, 0.8969], ["O", 0.8834, 0.9785, 0.6947], ["Al", 0.5165, 0.179, 0.8977], ["O", 0.7229, 0.2119, 0.4883], ["O", 0.4652, 0.1444, 0.7439], ["O", 0.7921, 0.4581, 0.6716], ["O", 0.6672, 0.8324, 0.6943], ["O", 0.891, 0.7275, 0.6558], ["O", 0.0347, 0.5117, 0.6531], ["O", 0.8055, 0.8164, 0.7709], ["O", 0.9901, 0.8702, 0.5585], ["O", 0.2002, 0.5312, 0.9475], ["Al", 0.1397, 0.3015, 0.8223], ["O", 0.9076, 0.5691, 0.7536], ["O", 0.2895, 0.3889, 0.561], ["O", 0.8405, 0.6508, 0.8418], ["O", 0.1473, 0.6709, 0.8727], ["Al", 0.1652, 0.4188, 0.6777], ["O", 0.4152, 0.5491, 0.7195], ["O", 0.4543, 0.908, 0.7071], ["Al", 0.4236, 0.4312, 0.6732], ["Al", 0.9925, 0.2213, 0.7394], ["O", 0.4941, 0.0113, 0.899], ["O", 0.508, 0.8012, 0.9514], ["Al", 0.7807, 0.7965, 0.8678], ["O", 0.2589, 0.7384, 0.4966], ["O", 0.8321, 0.19, 0.7382], ["Al", 0.2975, 0.894, 0.7105], ["Al", 0.0799, 0.8072, 0.846], ["O", 0.4946, 0.9722, 0.6259], ["O", 0.8973, 0.6394, 0.5725], ["Al", 0.3406, 0.9811, 0.6143], ["Al", 0.3549, 0.2615, 0.7479], ["O", 0.4856, 0.8499, 0.5444], ["Al", 0.2837, 0.2778, 0.6029], ["O", 0.9463, 0.0064, 0.4857]]}, "definitions": "The barrier for holes is the channel's valence edge less the insulator's, and that for electrons is the insulator's conduction edge less the channel's. By our own rule, the glass's valence edge passes over one filled level for every 20 anions, which in oxides usually puts it 0.2 to 0.7 eV under the highest, and with nitrogen can put it further. Its conduction edge passes over up to as many empty levels that are spread over fewer than ten atoms.", "notes_on_the_results": {"why_null": "On silicon, melts by this potential put the conduction edges of Al₂O₃, AlN and ZrO₂ 0.9 to 1.7 eV below those from internal photoemission. Si₃Ge wasn't compared, but its faces are mostly silicon, so its barriers are left null too where the cations are mostly Al or mostly Zr."}, "run_times": ["r²SCAN and HSE06 on the channel's crystal in our DFT code (8 atoms): 120 s on 16 vCPUs (Intel Xeon).", "melt, quench and vibrations of the glass with PET-MAD, 6 runs (120 atoms): 1,011 to 3,952 s each on 4 vCPUs (AMD EPYC, Intel Xeon).", "r²SCAN relaxation of the glass in our DFT code, 6 runs (120 atoms): 106 to 282 s each on 16 vCPUs (AMD EPYC, Intel Xeon).", "levels of the glass in our DFT code, once with HSE06 and twice with dielectric-dependent PBE0, 6 runs (120 atoms): 231 to 403 s each on 16 vCPUs (AMD EPYC, Intel Xeon).", "melt and quench of the insulator on the channel with PET-MAD, 10 runs (239 atoms): 522 to 1,319 s each on 16 vCPUs (AMD EPYC, Intel Xeon).", "r²SCAN relaxation of the stack in our DFT code, 10 runs (239 atoms): 131 to 323 s each on 16 vCPUs (AMD EPYC, Intel Xeon)."]}